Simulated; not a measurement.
{"material": "an amorphous solid of 10.0% As, 30.0% Cu, 6.0% Se, 54.0% Te by atoms", "nominal_atomic_percent": {"As": 10.0, "Cu": 30.0, "Se": 6.0, "Te": 54.0}, "how_its_cells_were_made": "The learned potential PET-MAD-S 1.6 cooled 6 melts of about 100 atoms (starting temperature 900 to 1000 K) at 6.7 to 7.8 K/ps, under 1 GPa and with its pressure corrected to DFT's, to 45% of their starting temperature, and then to 300 K in a few ps. VASP, in r²SCAN+rVV10 without spin, then relaxed each glass's atoms and volume at 0 K. The melts were cooled under a load, which was chosen to bring six trial glasses near their measured densities. So fast a quench leaves more disorder than a real glass has, and the composition may really crystallise or unmix.", "cells": 5, "density": {"method": "The volume that VASP's r²SCAN+rVV10 gave after the learned potential's quench.", "known_error": "It was about 4% under the measured density in 32 chalcogenide glasses and films.", "g_per_cm3": 6.36}, "thermal_conductivity": {"method": "Calculated by the harmonic theory of Allen and Feldman, in r²SCAN+rVV10 without spin, by our plane-wave PAW DFT code. That relaxed each cell's atoms again at its volume, to 0.003 eV/Å, and found its force constants by perturbation theory, at 420 eV and Γ. They were interpolated to 4×4×4 wavevectors. The long-ranged forces of the Born charges are left out in every cell, where the filled and empty levels at that k-point, which may be a defect's, lie within 0.5 eV, and the levels there are smeared by 0.05 eV. A mode's diffusivity sums its couplings to the others by the heat flux, and we gave that sum's delta function a Gaussian's standard deviation of 0.34 meV, which is four spacings of the lower half of the modes. The modes have Bose–Einstein statistics, and the structure is frozen at every temperature. Anharmonicity, the long free paths of sound waves, any electrons' heat and a film's interfaces are left out.", "known_error": "It usually reads low, and it failed its check on changes. For about 35 chalcogenide glasses and films at room temperature, it gave a median of about 0.75 of the measured value, and 0.6 to 1.15 for eight in ten. Most bulk selenides read about 0.7, as did Ge₂Sb₂Te₅, the best-measured film, while one laboratory's films and two Te-rich glasses mostly read high. It followed the changes among bulk Ge–Ga–Se glasses, but among like tellurides it did worse than assuming none. Other temperatures are unchecked, and many such glasses soften or crystallise below 600 K.", "numerical_tests": "In tests on about ten chalcogenide cells, another k-point moved the value at 300 K by up to 4%, and the recommended 500 eV by about 1% at most. Leaving out the Born charges' forces lowered it by 2 to 6%. VASP's force constants, with our own sum, gave 7% more in one cell. Twice the atoms moved GeSe₂'s by −1 ± 3%.", "cautions": ["Some of these results are doubtful; see the notes after them."], "at_300_k_w_per_m_k": 0.196, "its_standard_error_over_the_cells": 0.003, "by_cell_at_300_k_w_per_m_k": {"1": 0.196, "2": 0.188, "3": 0.193, "4": 0.204, "5": 0.202}, "thermal_diffusivity_at_300_k_mm2_per_s": 0.128, "by_temperature_w_per_m_k": {"100 K": 0.182, "150 K": 0.19, "200 K": 0.194, "250 K": 0.195, "300 K": 0.196, "400 K": 0.197, "500 K": 0.198, "600 K": 0.198}, "notes_on_the_results": {"cautions": ["In cell 1, some interpolated modes away from Γ are imaginary, and are left out."]}}, "minimum_thermal_conductivity": {"method": "Cahill and Pohl's formula, for comparison, with the speeds of sound from Voigt's averages of VASP's r²SCAN+rVV10 elastic constants. For those a learned potential proposed how the ions follow a strain.", "known_error": "It reads high. For about 35 chalcogenides, the value at 300 K was a median 1.3 times the measured one, and 1.1 to 2.1 for eight in ten. Such cells' Young's moduli average about 14% under the measured ones, so the speeds are probably a little low.", "longitudinal_and_transverse_speeds_km_per_s": [2.8, 1.5], "at_300_k_w_per_m_k": 0.36, "at_high_temperature_w_per_m_k": 0.37}, "thermodynamics": {"method": "Our harmonic sums over the same r²SCAN+rVV10 modes of our DFT code, at constant volume.", "known_error": "They weren't checked against measurements. They leave out anharmonicity, expansion, the glass transition and the configurational entropy.", "heat_capacity_j_per_g_k": {"100 K": 0.197, "150 K": 0.223, "200 K": 0.233, "250 K": 0.239, "300 K": 0.242, "400 K": 0.245, "500 K": 0.246, "600 K": 0.247}, "vibrational_entropy_at_300_k_j_per_k_and_mole_of_atoms": 45.3, "zero_point_energy_mev_per_atom": 20.6}, "vibrations": {"method": "Our sums over the same harmonic r²SCAN+rVV10 modes and Allen–Feldman diffusivities of our DFT code, with the cells pooled. A participation ratio is 1 where all atoms share a mode's energy equally.", "known_error": "They weren't checked against measurements. In four cells of various glasses, VASP's wavenumbers agreed within about 5 cm⁻¹ (root mean square). So small a cell describes the lowest band poorly, and overstates a localised mode's participation ratio.", "columns": ["per cent of the modes", "their mean diffusivity in mm²/s", "per cent of the conductivity at 300 K", "their mean participation ratio at Γ"], "by_wavenumber_per_cm": {"0 to 20": [1.8, 0.61, 8.7, 0.3], "20 to 40": [8.4, 0.315, 21.3, 0.47], "40 to 60": [13.5, 0.233, 25.2, 0.49], "60 to 80": [13.9, 0.173, 19.2, 0.48], "80 to 100": [10.9, 0.118, 10.2, 0.42], "100 to 120": [8.8, 0.073, 5.1, 0.33], "120 to 140": [9.3, 0.056, 4.1, 0.31], "140 to 160": [10.0, 0.043, 3.3, 0.27], "160 to 180": [8.3, 0.027, 1.7, 0.18], "180 to 200": [8.2, 0.018, 1.1, 0.13], "200 to 220": [4.0, 0.006, 0.2, 0.06], "220 to 240": [2.2, 0.002, 0.0, 0.04], "240 to 260": [0.7, 0.001, 0.0, 0.03], "260 to 280": [0.1, 0.0, 0.0, 0.02]}}, "notes_on_the_results": {"remarks": ["One melt gave no relaxation. The run was lost."]}, "run_times": ["r²SCAN+rVV10 relaxation, perturbation theory and Allen–Feldman sums in our DFT code, 5 runs (100 atoms): 3,624 to 4,058 s each on 16 vCPUs (AMD EPYC)."]}